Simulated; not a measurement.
{"series": "Ni through openings in monolayer h-BN", "what_changes": "the opening", "about": "These values are gathered from the members' own records, and the series may have further members that aren't given here. A pair of members is compared in the methods that have both. The methods disagree on it if two put it in opposite orders, each by more than any stated margin, and it's otherwise too close to tell if one is within that margin. Signs are counted likewise. A percentage is null where the mean size is within the margin. Agreement between methods doesn't show that they're right.", "quantities": [{"quantity": "the barrier for one neutral atom to pass through, from where it lands on the upper face (0 where it falls into the opening; a low one can hide a deep trap, as it leaves out the energy to get away), in eV"}, {"quantity": "the atom's binding energy in the deepest minimum that was found at the opening with the sheet's atoms in their places, from the free atom (positive where it binds), in eV", "methods_and_checks": ["Plane-wave PAW DFT in our DFT code, on a neutral, free-standing sheet. r²SCAN+rVV10 (in TaS₂ and NbS₂, rev-vdW-DF2) relaxed the minima and paths, which the learned potential PET-MAD-S 1.6 proposed, and the other functionals are single points at its structures. The barriers are unchecked, as we found no measured one for a metal's passage through a known opening. Against related measurements, mostly on supported sheets or bulk crystals, r²SCAN+rVV10 missed two of our marks. Taking a top under the free atom's energy plus 0.3 eV as passable, it gave 4 of 5 reported outcomes (3 of them inferred with DFT's help), but not the only one that was blocked, Au at bilayer silica. For K on graphene it gave a binding 46% (0.46 eV) stronger, and a height just over 7% lower, than those on graphite, against marks of 25% and 7%. It met our marks on 6 bond lengths in graphene's holes (1.2% off on average; 4 are EXAFS fits of N-doped carbon powders) and on adatoms' sites and magnetism (5 of 6 right, but not Co's site). The search can miss a lower path or minimum. A second one, with other random starts and twice the effort, moved 5 of 58 random cases' barriers by over 0.1 eV: one down by 0.4 eV (53%), and four up by 8 to 14%. Another learned potential led DFT to a barrier over 0.1 eV lower in 2 of 27 (by 4 to 5%), and to such a deeper minimum in 1 of 28 (by 7% of its binding). Cells about twice as large moved 10 barriers by 0.05 eV on average (1.5% of their mean, but 45% of the smallest), and their binding energies by up to 7%, though the cases that depend most on the k-mesh weren't among them. In 4 cases VASP, on the same structures, differed by up to 0.02 eV in the barrier (at most 8%) and up to 0.13 eV in the binding energy (29% of that one)."], "members": [{"member": "a 21.8° tilt boundary of pentagons and heptagons, with B–B bonds", "r²SCAN+rVV10": 1.49, "HSE06+rVV10": 0.75, "rev-vdW-DF2": 1.96, "RPBE": 1.43}, {"member": "a 21.8° tilt boundary of pentagons and heptagons, with N–N bonds", "r²SCAN+rVV10": 2.05, "HSE06+rVV10": 1.3, "rev-vdW-DF2": 2.27, "RPBE": 1.86}, {"member": "no defect", "r²SCAN+rVV10": 0.66, "HSE06+rVV10": 0.23, "rev-vdW-DF2": 1.11, "RPBE": 0.43}, {"member": "a single B vacancy", "r²SCAN+rVV10": 8.03, "HSE06+rVV10": 7.56, "rev-vdW-DF2": 8.08, "RPBE": 7.3}, {"member": "a single B vacancy whose 3 rim atoms are replaced by O", "note": "One end of the highest band was in another electronic state than its minimum, and 0.18 eV from it.", "r²SCAN+rVV10": 0.75, "HSE06+rVV10": 0.52, "rev-vdW-DF2": 0.55, "RPBE": -0.09}, {"member": "a single N vacancy", "r²SCAN+rVV10": 4.91, "HSE06+rVV10": 4.08, "rev-vdW-DF2": 5.02, "RPBE": 4.2}, {"member": "a divacancy", "r²SCAN+rVV10": 7.63, "HSE06+rVV10": 7.18, "rev-vdW-DF2": 7.26, "RPBE": 6.46}, {"member": "a four-atom hole (one B and its three neighbours)", "r²SCAN+rVV10": 3.9, "HSE06+rVV10": 3.1, "rev-vdW-DF2": 3.98, "RPBE": 3.17}, {"member": "a four-atom hole (one N and its three neighbours)", "r²SCAN+rVV10": 7.11, "HSE06+rVV10": 6.25, "rev-vdW-DF2": 6.02, "RPBE": 5.07}, {"member": "a four-atom hole (one N and its three neighbours) whose 6 rim atoms are replaced by O", "r²SCAN+rVV10": 0.71, "HSE06+rVV10": 0.5, "rev-vdW-DF2": 0.53, "RPBE": -0.04}, {"member": "a four-atom hole (one N and its three neighbours) whose 6 rim atoms each carry one H", "note": "In r²SCAN+rVV10 a minimum with an atom of the sheet out of its place lies 0.96 eV deeper.", "r²SCAN+rVV10": 0.79, "HSE06+rVV10": 0.55, "rev-vdW-DF2": 0.78, "RPBE": 0.06}, {"member": "a six-atom hole (one ring)", "r²SCAN+rVV10": 5.04, "HSE06+rVV10": 4.56, "rev-vdW-DF2": 5.33, "RPBE": 4.75}, {"member": "a six-atom hole (one ring) whose 6 rim atoms each carry one H", "note": "At the landing from above the guest has pulled one of the sheet's atoms from its place, so the opening has changed.", "r²SCAN+rVV10": 1.56, "HSE06+rVV10": 0.77, "rev-vdW-DF2": 1.82, "RPBE": 1.16}], "agreement": {"margin": 0.1, "all methods": {"on_each_member's_sign": {"agree": 10, "disagree": 0, "too_close_to_tell": 3}, "on_each_pair's_order": {"agree": 71, "disagree": 3, "too_close_to_tell": 4}}, "HSE06+rVV10 against r²SCAN+rVV10": {"on_each_member's_sign": {"agree": 13, "disagree": 0}, "on_each_pair's_order": {"agree": 72, "disagree": 0, "too_close_to_tell": 6}, "mean_difference": -0.56, "mean_absolute_difference_as_percent_of_the_mean_size": 16.3, "mean_absolute_difference_in_changes_between_members_as_percent_of_their_mean_size": 8.8}, "rev-vdW-DF2 against r²SCAN+rVV10": {"on_each_member's_sign": {"agree": 13, "disagree": 0}, "on_each_pair's_order": {"agree": 71, "disagree": 1, "too_close_to_tell": 6}, "mean_difference": 0.00615, "mean_absolute_difference_as_percent_of_the_mean_size": 8.5, "mean_absolute_difference_in_changes_between_members_as_percent_of_their_mean_size": 13.7}, "RPBE against r²SCAN+rVV10": {"on_each_member's_sign": {"agree": 10, "disagree": 0, "too_close_to_tell": 3}, "on_each_pair's_order": {"agree": 71, "disagree": 1, "too_close_to_tell": 6}, "mean_difference": -0.682, "mean_absolute_difference_as_percent_of_the_mean_size": 19.9, "mean_absolute_difference_in_changes_between_members_as_percent_of_their_mean_size": 16.9}}}]}